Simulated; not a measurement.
{"material": "amorphous Ge₄₂Sb₂₁Te₃₇", "family": "selector and phase-change alloys", "design": {"base": "Ge", "second": "Te", "second_percent": 37, "third": "Sb", "third_percent": 21, "fourth": null, "fourth_percent": 0}, "nominal_atomic_percent": {"Ge": 42.0, "Sb": 21.0, "Te": 37.0}, "method": "One cell of this glass, which learned potentials quenched from the melt and DFT then relaxed. One cell's values scatter about the glass's. The melts were cooled under a load, which was chosen to bring six trial glasses near their measured densities. So fast a quench leaves more disorder than a real glass has, and the composition may really crystallise or unmix. VASP then calculated the cells in r²SCAN+rVV10 at one k-point, without spin. A cell counts as relaxed if no force is over 0.15 eV/Å. A learned potential proposes how the ions follow a strain or a field, and directions in which it slides are pinned. That can leave one cell's modulus a fifth too high. The moduli are Voigt's averages, an upper bound. Neighbours are counted within 0.4 Å of the sum of their covalent radii but not across four-membered rings, and their means are over the atoms. The mean bond length averages each kind of bond's median. The formation energy is from the elements' crystals and molecules, whose runs had their own cutoff and k-meshes, with no correction. The electrons' responses are plain r²SCAN's. The spectrum is of independent electrons on a finer mesh, with the empty bands raised by HSE06's shift. Tauc's line is fitted where α is 100,000 to 400,000 per cm. The index is at 1550 nm, from that spectrum alone. The index leaves out the defects' absorption, below the Tauc gap or under 0.25 eV in r²SCAN. A nearly gapless cell's index can be a fifth from the others'.", "check_against_measurements": {"summary": "Against measurements on chalcogenide films and glasses, this method's mean error, and its root-mean-square error in a change, were: density 3% low and 4% (32 cases, and 1 with no value); Young's modulus 14% low and 20% (32 cases); index 7% high and 11% (18 cases); dielectric constant κ 4% high and 24% (8 cases, and 2 with no value); Tauc gap 22% low and 29% (27 cases). Over amorphous materials of all sorts, they were 1% high and 2% for 50 bond lengths, and 1% high and 13% for 53 coordination numbers. Between like materials the Tauc gap did no better than predicting no change. There were too few cases to judge dielectric constant κ. No formation energy or thermal conductivity was compared.", "properties": {"density": {"bar": "met", "least_change_taken_as_resolved": "10%"}, "Young's modulus": {"bar": "missed, with an error in a change of 20%, against a bar of 13% and 44% for predicting no change", "least_change_taken_as_resolved": "22%"}, "refractive index": {"bar": "missed, with an error in a change of 11%, against a bar of 3.5% and 22% for predicting no change", "least_change_taken_as_resolved": "13%"}, "mean bond length": {"bar": "missed, with an error in a change of 2.7% among films, against a bar of 2% and 22% for predicting no change", "least_change_taken_as_resolved": "4%"}, "mean coordination number": {"bar": "missed, with an error in a change of 13% (15% among films), against a bar of 10% and 69% for predicting no change", "least_change_taken_as_resolved": "17%"}}, "failed": {"Tauc gap, between like materials": "an error in a change of 29%, against a bar of 9% and 24% for predicting no change"}}, "atoms_in_the_cell": {"Ge": 41, "Sb": 20, "Te": 36}, "density_g_per_cm3": 5.754, "youngs_modulus_gpa": 35.215, "mean_coordination": 3.196, "mean_bond_length_angstrom": 2.691, "formation_energy_ev_per_atom": 0.083, "bulk_modulus_gpa": 26.38, "shear_modulus_gpa": 13.782, "failures": [], "structure_from_the_learned_potential": {"cubic_cell_side_angstrom": 14.296, "positions_angstrom": {"Ge": [[10.207, 13.994, 1.132], [7.59, 5.111, 9.951], [10.887, 11.135, 6.384], [1.461, 9.564, 0.665], [5.495, 13.104, 6.733], [6.676, 6.505, 4.848], [13.452, 4.201, 3.831], [12.324, 6.345, 12.954], [11.719, 13.31, 2.989], [1.291, 5.344, 0.37], [6.598, 4.658, 12.225], [3.38, 3.882, 9.661], [5.958, 4.496, 3.352], [10.321, 2.635, 5.32], [3.102, 1.125, 13.342], [4.69, 13.002, 1.73], [1.459, 9.124, 4.501], [2.483, 5.9, 3.835], [2.909, 1.316, 9.565], [2.889, 9.915, 2.647], [10.222, 6.601, 4.684], [1.838, 11.574, 13.556], [13.038, 12.775, 11.815], [0.347, 5.967, 2.619], [5.415, 13.057, 11.452], [13.816, 8.182, 3.347], [7.707, 13.033, 12.571], [1.756, 7.572, 13.501], [4.0, 12.77, 13.634], [5.253, 9.316, 1.965], [11.67, 0.554, 4.977], [9.231, 7.842, 12.403], [11.588, 8.18, 9.432], [7.894, 5.274, 1.719], [13.925, 12.218, 2.425], [11.026, 4.452, 3.818], [4.029, 7.664, 12.397], [13.842, 3.338, 10.764], [0.24, 9.662, 8.039], [9.249, 8.21, 8.272], [8.562, 1.113, 12.426]], "Sb": [[7.623, 2.59, 5.53], [7.176, 14.054, 4.626], [2.949, 3.537, 4.883], [13.208, 9.839, 1.361], [10.298, 4.187, 1.272], [6.518, 2.064, 8.201], [3.278, 3.39, 0.658], [11.904, 8.596, 5.205], [0.273, 3.574, 6.18], [0.01, 0.777, 5.522], [3.664, 11.177, 7.337], [11.697, 0.958, 9.013], [8.704, 11.807, 0.534], [5.081, 10.45, 9.757], [0.88, 10.998, 11.126], [2.689, 7.374, 6.083], [5.443, 4.813, 8.227], [6.741, 11.641, 2.713], [2.195, 1.724, 2.797], [2.877, 12.566, 9.73]], "Te": [[0.011, 13.38, 0.029], [4.998, 1.418, 11.386], [14.0, 8.058, 11.878], [7.1, 6.703, 13.849], [1.119, 5.147, 9.582], [2.546, 12.462, 3.185], [4.361, 6.469, 2.076], [8.636, 5.951, 6.743], [13.581, 2.065, 2.361], [8.406, 10.145, 6.78], [11.472, 3.433, 7.61], [0.016, 0.039, 8.239], [8.89, 1.536, 2.376], [10.196, 13.81, 6.953], [12.227, 10.786, 8.892], [10.269, 11.25, 3.546], [11.198, 7.029, 0.887], [5.232, 8.542, 5.654], [10.392, 5.607, 11.378], [7.448, 7.926, 10.201], [8.938, 2.35, 10.162], [5.254, 1.024, 2.815], [0.185, 11.058, 5.696], [7.158, 2.804, 13.996], [7.001, 13.279, 8.872], [3.959, 4.849, 12.104], [3.311, 8.245, 9.935], [4.086, 1.023, 6.833], [13.578, 4.105, 13.435], [8.381, 7.683, 3.105], [13.166, 7.229, 7.349], [5.077, 10.109, 13.633], [9.348, 11.899, 10.877], [1.034, 1.242, 11.646], [11.263, 10.953, 12.719], [11.044, 0.95, 13.279]]}}, "structure_relaxed_by_dft": {"cubic_cell_side_angstrom": 14.241, "positions_angstrom": {"Ge": [[10.254, 13.864, 1.101], [7.524, 5.162, 9.813], [10.974, 11.114, 6.222], [1.498, 9.661, 0.718], [5.573, 13.052, 6.497], [6.677, 6.364, 5.092], [13.451, 4.105, 3.869], [12.252, 6.418, 12.952], [11.688, 13.215, 3.05], [1.249, 5.354, 0.406], [6.678, 4.702, 12.181], [3.348, 3.931, 9.712], [6.029, 4.358, 3.549], [10.361, 2.601, 5.322], [3.042, 1.351, 13.081], [4.592, 12.955, 1.66], [1.516, 9.012, 4.51], [2.523, 5.858, 3.855], [2.692, 1.274, 9.394], [2.98, 9.842, 2.689], [10.253, 6.53, 4.748], [1.675, 11.655, 13.49], [12.706, 12.451, 10.885], [0.37, 5.894, 2.678], [5.252, 12.794, 11.843], [13.794, 8.103, 3.356], [7.615, 13.013, 12.632], [1.61, 7.62, 13.55], [3.591, 13.172, 13.643], [5.297, 9.056, 1.992], [11.642, 0.487, 5.067], [9.151, 7.942, 12.392], [11.601, 7.976, 9.505], [7.885, 5.134, 1.795], [13.935, 12.151, 2.514], [11.045, 4.41, 3.822], [3.735, 7.836, 12.305], [13.688, 3.407, 10.778], [0.368, 9.512, 8.064], [9.26, 8.157, 8.344], [8.532, 1.103, 12.383]], "Sb": [[7.616, 2.563, 5.318], [7.335, 13.961, 4.451], [2.986, 3.45, 4.839], [13.184, 9.786, 1.419], [10.328, 4.197, 1.276], [6.328, 2.348, 7.94], [3.307, 3.501, 0.64], [11.941, 8.507, 5.248], [0.333, 3.471, 6.21], [0.08, 0.657, 5.531], [3.727, 11.12, 7.138], [11.46, 0.899, 9.194], [8.702, 11.66, 0.48], [5.27, 10.909, 9.66], [0.882, 11.061, 10.996], [2.743, 7.285, 6.146], [5.274, 5.041, 8.117], [6.633, 11.513, 2.519], [2.218, 1.693, 2.7], [2.688, 12.633, 9.357]], "Te": [[14.168, 13.367, 0.206], [4.953, 1.176, 11.137], [13.891, 8.219, 11.893], [7.157, 6.643, 13.924], [1.068, 5.244, 9.705], [2.666, 12.354, 3.409], [4.353, 6.277, 2.03], [8.74, 5.878, 6.867], [13.559, 1.978, 2.372], [8.531, 10.043, 6.732], [11.397, 3.388, 7.651], [14.231, 14.156, 8.241], [9.01, 1.579, 2.291], [10.137, 13.721, 7.052], [12.228, 10.655, 8.807], [10.18, 11.126, 3.49], [11.067, 7.163, 0.89], [5.244, 8.521, 5.615], [10.367, 5.702, 11.289], [7.323, 7.941, 10.175], [8.962, 2.367, 10.132], [5.358, 0.99, 2.709], [0.342, 10.991, 5.774], [7.073, 2.775, 13.908], [6.886, 13.296, 8.776], [4.057, 5.089, 12.119], [3.301, 8.512, 9.89], [4.084, 1.009, 6.727], [13.427, 4.134, 13.484], [8.353, 7.547, 3.227], [13.242, 7.084, 7.346], [5.099, 9.735, 13.547], [9.117, 11.863, 10.739], [0.831, 1.212, 11.585], [11.132, 10.827, 12.44], [11.018, 0.843, 13.137]]}}, "run_times": ["melt and quench on a learned NEP in LAMMPS, and an anneal on PET-MAD-S 1.6, 6 runs (97 to 103 atoms): 875 to 1,400 s each on 4 vCPUs (AMD EPYC).", "r²SCAN+rVV10 relaxation in VASP, 6 runs (97 to 103 atoms): 593 to 1,375 s each on 16 vCPUs (AMD EPYC, Intel Xeon).", "r²SCAN response to a field in VASP, with no result, 3 runs: 92 to 192 s each on 16 vCPUs (AMD EPYC).", "r²SCAN+rVV10 elastic constants in VASP, 6 runs (97 to 103 atoms): 926 to 1,455 s each on 16 vCPUs (AMD EPYC, Intel Xeon).", "HSE06 levels in VASP, 4 runs (97 to 103 atoms): 198 to 388 s each on 16 vCPUs (AMD EPYC).", "r²SCAN optical spectrum in VASP, 4 runs (97 to 103 atoms): 417 to 567 s each on 16 vCPUs (AMD EPYC, Intel Xeon).", "r²SCAN response to a field in VASP (103 atoms): 3,742 s on 16 vCPUs (AMD EPYC).", "r²SCAN+rVV10 force constants in VASP (103 atoms): 1,043 s on 16 vCPUs (AMD EPYC)."]}